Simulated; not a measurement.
{"formula": "Zn3O(SO4)2", "space_group": "P2_1/m", "property": "point defect", "of": {"defect": "Dy on Zn's site", "site": ["Zn", "2e", 0.1662, 0.25, 0.7778]}, "method": {"name": "r²SCAN supercell at one k-point, searched from several starting structures in PBEsol, corrected for its size, and set against HSE06's band edges, with the 4f electrons of Dy held in the core, as many as Dy³⁺ has", "program": "VASP 6.6.1, with our DFT code for the band edges and the permittivity, and pydefect 0.10.1 for the correction", "known_error": "This sort of defect wasn't checked systematically, but donors' levels deeper than 0.1 eV were 0.4 eV from measured ones on average, and anion vacancies' 0.6 eV; any level at which the 4f shell of Dy gains or loses an electron is missing, and so is any charge that needs one; formation energies were 0.5 eV off for Schottky and Frenkel pairs, nearly all in halides, and a like calculation of neutral oxygen vacancies was 0.8 eV off."}, "notes": ["Charges from +1 to −1 were calculated, in a supercell of 84 atoms whose images lie 9.9 Å apart. There, at one mean-value k-point, away from Γ, VASP relaxed twelve defect structures with PBEsol, and then, with r²SCAN, the best at each charge that the defect held. A relaxation stops, often at its first step in the second functional, once it is predicted to gain under 4 meV more in the first or 8 meV in the second, and that gain is counted. One that runs out of steps may have up to 50 meV left. The size correction (after Kumagai and Oba) uses a static permittivity of 7.2 to 14.0 by axis. Of three sites it is on the one that is lowest at a charge of +1, by 0.11 and 0.47 eV in PBEsol. Its other charges were started only there, and on another site its levels may differ.", "Only the nearest neighbours are listed, so longer bonds may be left out.", "The remaining notes are on the crystal's structure and ground state.", "The gap in r²SCAN is typically 20 to 30% too narrow, by our tests."], "caution": "Some of these results are doubtful; see the notes after them.", "structure": {"cell": {"a": 7.397, "b": 6.651, "c": 7.934, "beta": 117.83}, "sites": [["Zn", "2a", 0, 0, 0], ["Zn", "2e", 0.1662, 0.25, 0.7778], ["Zn", "2e", 0.3743, 0.25, 0.2572], ["S", "2e", 0.5556, 0.25, 0.7143], ["S", "2e", 0.8489, 0.25, 0.3], ["O", "2e", 0.1301, 0.25, 0.008], ["O", "2e", 0.3983, 0.25, 0.5135], ["O", "2e", 0.4529, 0.25, 0.8351], ["O", "2e", 0.6333, 0.25, 0.2556], ["O", "2e", 0.9775, 0.25, 0.506], ["O", "4f", 0.1085, 0.5698, 0.7869], ["O", "4f", 0.3108, 0.5703, 0.2422]], "relaxed_in": "r²SCAN", "starting_structure": "a measured one from the Crystallography Open Database"}, "values": {"stable_charges": null, "transition_levels": null, "formation_energy_with_fermi_level_at_valence_band_top_eV": null, "formation_energy_with_fermi_level_in_mid_gap_eV": null}, "ground_state": {"method": "r²SCAN", "program": "our DFT code", "energy_above_hull_meV_per_atom": 6, "magnetic_order": "none"}, "notes_on_the_results": {"notes": ["The band edges are HSE06's, by our DFT code, 5.6 eV apart. Aligned by the mean electrostatic potential, HSE06's valence-band top lies 0.96 eV below r²SCAN's, and its conduction-band bottom 0.51 eV above r²SCAN's, whose gap is 4.15 eV with the supercell's settings. Unless it is said below, a deep level stays put while those edges move, so its depth changes by that edge's shift.", "The defect's levels aren't settled, since at a charge of −1 the whole cell rearranged. Started from the same rearrangement, the perfect supercell gains nothing that matters in PBEsol, so the rearrangement is the defect's own, and reaches too far for this cell.", "The study goes on without counting those runs of the defect, so none of the numbers below is settled. That leaves no calculated state at a charge of −1, though one there may be stable. It may lie far lower, so any formation energy below may be far too high, and any charge beyond those that were calculated is a guess. As the Fermi level rises through the gap, the defect's charge goes from +1 to 0. (+1/0) lies 5.07 eV above the valence-band top and 0.55 eV below the conduction-band bottom: its electron traps itself on and around one Zn (one with 5 O neighbours). That comes from the closed shell's own orbital, counted from the band edge, which avoids the self-interaction that spreads such a carrier. This level moves with that edge, so HSE06's shift is no part of its depth. In our tests an electron that spreads this far over its neighbours came out up to 1 eV deeper than in HSE06, where that charge often wasn't stable.", "At a charge of +1, it has 5 O at 2.14 to 2.30 Å, where Zn had 5 O at 1.95 to 2.18 Å, and lies 0.3 Å off the site. At a charge of 0 the defect has the trapped electron. 43% of its orbital is on one Zn, with 17% on one Dy and 22% in all on two O nearby. The Zn's 5 bonds to O, of 1.91 to 2.18 Å, lengthen by between 0.15 and 0.27 Å. The Zn moves 0.59 Å relative to those neighbours.", "Formation energy, not settled: 0.98 eV with the Fermi level in mid-gap (−1.83 eV at the valence-band top and 3.24 eV at the conduction-band bottom), under the conditions of growth that favour the defect most, with chemical potentials, counted from the elements at 0 K, of −7.82 eV for Dy and −1.41 eV for Zn, in equilibrium with solid ZnO from the Materials Project, solid ZnSO₄ (structure by analogy), solid ZnS from the Materials Project and solid Dy₂(SO₄)₃ from the Materials Project. Where the energy is below zero, the defect would form until it had moved the Fermi level. These energies put the crystal 6 meV per atom above its competing phases of other formulas, which is within the functional's error, so it is taken as level with them, which narrows the chemical potentials' range or fixes them.", "At a charge of 0 the defect can capture a hole from the valence-band top, which frees 5.07 eV. Its luminescence isn't settled, since its levels aren't, so these numbers are only for information. The atoms then move, by 8.7 amu^½ Å in mass-weighted distance, and give 2.19 eV to phonons, so the emission peaks at 2.88 eV. Of that relaxation, 0.43 eV is the correction for the cell's size, mostly for the ions' polarisation beyond it. The motion and its forces are only those within the cell. By the forces that set off that motion, the phonons' mean energy is 50 meV, and so the Huang–Rhys factor is 44. That makes the band 0.78 eV wide at half its height in the cold, and 0.90 eV at 300 K. The two states' parabolas cross 0.94 eV up, which is the classical barrier to capture without light. Any error in HSE06's gap passes into these energies.", "At a charge of −1 at least one starting structure didn't settle, or rearranged the whole cell, and is left out. The 4f electrons of Dy are held in the core, so any band edge, level or trapping that they would bring is left out. At a charge of −1 the extra electrons spread widely from each of the search's usual starting structures that settled in PBEsol, whose conduction band lies too low. So four distorted starting structures were relaxed again at a k-point where that band lies 0.88 eV higher. The lowest structure that kept those electrons localised is the best at that charge back at the usual k-point, but its distortion reaches too far for this cell. A DX centre isn't ruled out.", "These further numbers aren't settled. A state at a charge of −1 isn't counted, since the whole cell rearranged. If it is counted, then by r²SCAN's own states, at +1 and −1, without the trapped one, (+1/−1) lies 0.50 eV below the conduction-band bottom."]}, "run_times": {"this_property": ["Our DFT code, r²SCAN single point (28 atoms, 36 k-points): 11 s on 4 vCPUs (AMD EPYC).", "Our DFT code, HSE06 single point (28 atoms, 20 k-points): 59 s on 16 vCPUs (AMD EPYC).", "Our DFT code, r²SCAN single point with band energies (28 atoms, 64 k-points, bands at 4 k-points): 9 s on 16 vCPUs (AMD EPYC).", "Our DFT code, r²SCAN DFPT Γ-point phonons, permittivity and Born charges with their ground state (28 atoms, 36 k-points, further k-points of its own for the field's response): 91 s on 16 vCPUs (AMD EPYC).", "pydefect, finite-size charge corrections, 21 runs: 2 to 4 s each on 4 vCPUs (AMD EPYC), summing to 55 s.", "Its runs, timed or not, include those on the perfect crystal, and any on an element, but not those behind its hull of competing phases."]}}